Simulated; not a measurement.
{"formula": "LaCoGe2", "space_group": "Cmmm", "property": "plasma frequency and Fermi velocity", "method": {"name": "r²SCAN", "program": "The DFT code and BoltzTraP2 26.3.1", "known_error": "In our tests on 28 metals, its plasma frequencies missed the measured ones by 13% in the median and were mostly too high, most of all in the magnets Fe and FeSn, at 1.7 and 2.6 times the measured."}, "notes": ["BoltzTraP2 interpolated the bands from 1514 irreducible k-points. The sums over the Fermi surface are at 300 K, without spin–orbit coupling. The plasma frequency is Drude's, unscreened. All electrons are taken to have one mean free path λ, which isn't calculated. Correlations that make electrons heavier are left out.", "These are the figures of the magnetic order that is given, and can change much with that order.", "The remaining notes are on the crystal's structure and ground state.", "r²SCAN puts the magnetic metals Cr, Fe and Co too low in energy beside many of their compounds, so one that has been made can seem unstable, most of all where that element is among its competing phases.", "r²SCAN can give a metal moments that are too large, or that the real one lacks, and can choose the wrong order."], "structure": {"cell": {"a": 4.202, "b": 17.208, "c": 4.297}, "sites": [["La", "4i", 0, 0.3574, 0], ["Co", "4j", 0, 0.0712, 0.5], ["Ge", "2a", 0, 0, 0], ["Ge", "2c", 0.5, 0, 0.5], ["Ge", "4j", 0, 0.2077, 0.5]], "relaxed_in": "r²SCAN", "starting_structure": "a calculated one from the Alexandria database"}, "values": {"plasma_frequency_eV": 2.58, "rms_fermi_velocity_1e5_m_per_s": 3.72, "resistivity_times_mean_free_path_1e-16_ohm_m2": 31.4, "lowest_plasma_frequency_eV": 1.25, "highest_plasma_frequency_eV": 3.51, "resistivity_times_mean_free_path_along_best_axis_1e-16_ohm_m2": 18.9, "resistivity_times_mean_free_path_along_worst_axis_1e-16_ohm_m2": 90.7}, "ground_state": {"method": "r²SCAN", "program": "dft", "energy_above_hull_meV_per_atom": 25, "magnetic_order": "antiferromagnetic"}, "notes_on_the_results": {"notes": ["The plasma frequency is 3.51 eV along a, 2.45 along c and 1.25 along b, with a root mean square of 2.58. On their own k-mesh, these sums have 0.36 states per eV and atom at the Fermi level.", "The resistivity times λ is 18.9 × 10⁻¹⁶ Ω m² along a, 31.6 along c and 90.7 along b, with a harmonic mean of 31.4.", "The remaining notes are on the crystal's structure and ground state.", "The crystal lies 25 meV per atom above another structure of this formula, one from the Materials Project in space group Cmcm."]}, "run_times": {"this_property": ["r²SCAN single point with band energies, 9 runs (16 atoms, 288 k-points, spin-polarised): from 46 s (bands at 77 k-points) to 2.0 min (bands at 320 k-points) on 16 vCPUs (AMD EPYC), summing to 14 min.", "BoltzTraP2, band interpolation and Boltzmann transport, 4 runs (16 atoms, 14 bands): from 4 s (77 irreducible k-points) to 12 s (1,514 irreducible k-points) on 4 vCPUs (Intel Xeon), summing to 25 s.", "Together these used 3.9 vCPU-hours."]}}